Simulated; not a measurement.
{"series": "Ions by the loss of NH2 from MF4(NH2), in the gas", "what_changes": "the central atom, M", "about": "These values are gathered from the members' own records, and the series may have further members that aren't given here. A pair of members is compared in the methods that have both. The methods disagree on it if two put it in opposite orders, each by more than any stated margin, and it's otherwise too close to tell if one is within that margin. Signs are counted likewise. A percentage is null where the mean size is within the margin. Agreement between methods doesn't show that they're right.", "quantities": [{"quantity": "the threshold at 0 K of dissociative attachment, with the electron on what is lost, in eV", "methods_and_checks": ["A threshold is the least energy that an electron has to bring for the parts at rest, with no barrier or resonance calculated, and a negative one means that the step gives out energy. Single points in PySCF, in a triple-zeta basis with diffuse functions (quadruple zeta for CCSD(T)), on ωB97X-D3(BJ) structures, with a shared spin–orbit shift and, unless the value is vertical, zero-point energy. A member may never have been made. Each ion has the lowest form that any start reached. Other isomers weren't searched for, and may lie lower. Thresholds of attachment aren't checked against measurements."], "members": [{"member": "e⁻ + TaF4(NH2) → TaF4 + NH2⁻", "ωB97M-V": 3.54, "PBE0-D3(BJ)": 3.59, "r²SCAN-D4": 3.6, "B2GP-PLYP-D3(BJ)": 3.62, "CCSD(T)": 3.5}, {"member": "e⁻ + MoF4(NH2) → MoF4 + NH2⁻", "ωB97M-V": 2.26, "PBE0-D3(BJ)": 2.4, "r²SCAN-D4": 2.61, "B2GP-PLYP-D3(BJ)": 2.41, "CCSD(T)": 2.35}, {"member": "e⁻ + WF4(NH2) → WF4 + NH2⁻", "ωB97M-V": 2.88, "PBE0-D3(BJ)": 3.17, "r²SCAN-D4": 3.14, "B2GP-PLYP-D3(BJ)": 3.01, "CCSD(T)": 2.82}], "agreement": {"margin": 0.05, "all methods": {"on_each_member's_sign": {"agree": 3, "disagree": 0}, "on_each_pair's_order": {"agree": 3, "disagree": 0}}, "PBE0-D3(BJ) against ωB97M-V": {"on_each_member's_sign": {"agree": 3, "disagree": 0}, "on_each_pair's_order": {"agree": 3, "disagree": 0}, "mean_difference": 0.16, "mean_absolute_difference_as_percent_of_the_mean_size": 5.5, "mean_absolute_difference_in_changes_between_members_as_percent_of_their_mean_size": 18.8}, "r²SCAN-D4 against ωB97M-V": {"on_each_member's_sign": {"agree": 3, "disagree": 0}, "on_each_pair's_order": {"agree": 3, "disagree": 0}, "mean_difference": 0.223, "mean_absolute_difference_as_percent_of_the_mean_size": 7.7, "mean_absolute_difference_in_changes_between_members_as_percent_of_their_mean_size": 22.7}, "B2GP-PLYP-D3(BJ) against ωB97M-V": {"on_each_member's_sign": {"agree": 3, "disagree": 0}, "on_each_pair's_order": {"agree": 3, "disagree": 0}, "mean_difference": 0.12, "mean_absolute_difference_as_percent_of_the_mean_size": 4.1, "mean_absolute_difference_in_changes_between_members_as_percent_of_their_mean_size": 5.5}, "CCSD(T) against ωB97M-V": {"on_each_member's_sign": {"agree": 3, "disagree": 0}, "on_each_pair's_order": {"agree": 3, "disagree": 0}, "mean_difference": -0.00333, "mean_absolute_difference_as_percent_of_the_mean_size": 2.2, "mean_absolute_difference_in_changes_between_members_as_percent_of_their_mean_size": 11.7}}}, {"quantity": "the threshold at 0 K of dissociative ionisation, in eV", "methods_and_checks": ["A threshold is the least energy that an electron has to bring for the parts at rest, with no barrier or resonance calculated, and a negative one means that the step gives out energy. Single points in PySCF, in a triple-zeta basis with diffuse functions (quadruple zeta for CCSD(T)), on ωB97X-D3(BJ) structures, with a shared spin–orbit shift and, unless the value is vertical, zero-point energy. A member may never have been made. Each ion has the lowest form that any start reached. Other isomers weren't searched for, and may lie lower. The check that follows covers only the members that are marked as within it. On 16 measured thresholds of dissociative ionisation (of halomethanes, three hydrides and three carbonyls), ωB97M-V is off by a mean of 0.25 eV (2.1%), which passes the limit of 3% that was set beforehand, as do its trends."], "members": [{"member": "e⁻ + MoF4(NH2) → MoF4⁺ + NH2 + 2 e⁻", "ωB97M-V": 12.49, "PBE0-D3(BJ)": 12.42, "r²SCAN-D4": 12.33, "B2GP-PLYP-D3(BJ)": 12.52, "CCSD(T)": 12.6}, {"member": "e⁻ + WF4(NH2) → WF4⁺ + NH2 + 2 e⁻", "ωB97M-V": 12.62, "PBE0-D3(BJ)": 12.52, "r²SCAN-D4": 12.37, "B2GP-PLYP-D3(BJ)": 12.61, "CCSD(T)": 12.64}], "agreement": {"margin": 0.05, "all methods": {"on_each_member's_sign": {"agree": 2, "disagree": 0}, "on_each_pair's_order": {"agree": 0, "disagree": 0, "too_close_to_tell": 1}}, "PBE0-D3(BJ) against ωB97M-V": {"on_each_member's_sign": {"agree": 2, "disagree": 0}, "on_each_pair's_order": {"agree": 1, "disagree": 0}, "mean_difference": -0.085, "mean_absolute_difference_as_percent_of_the_mean_size": 0.7, "mean_absolute_difference_in_changes_between_members_as_percent_of_their_mean_size": 23.1}, "r²SCAN-D4 against ωB97M-V": {"on_each_member's_sign": {"agree": 2, "disagree": 0}, "on_each_pair's_order": {"agree": 0, "disagree": 0, "too_close_to_tell": 1}, "mean_difference": -0.205, "mean_absolute_difference_as_percent_of_the_mean_size": 1.6, "mean_absolute_difference_in_changes_between_members_as_percent_of_their_mean_size": 69.2}, "B2GP-PLYP-D3(BJ) against ωB97M-V": {"on_each_member's_sign": {"agree": 2, "disagree": 0}, "on_each_pair's_order": {"agree": 1, "disagree": 0}, "mean_difference": 0.01, "mean_absolute_difference_as_percent_of_the_mean_size": 0.2, "mean_absolute_difference_in_changes_between_members_as_percent_of_their_mean_size": 30.8}, "CCSD(T) against ωB97M-V": {"on_each_member's_sign": {"agree": 2, "disagree": 0}, "on_each_pair's_order": {"agree": 0, "disagree": 0, "too_close_to_tell": 1}, "mean_difference": 0.065, "mean_absolute_difference_as_percent_of_the_mean_size": 0.5, "mean_absolute_difference_in_changes_between_members_as_percent_of_their_mean_size": 69.2}}}, {"quantity": "the threshold at 0 K of dissociative attachment, with the electron on what remains, in eV", "methods_and_checks": ["A threshold is the least energy that an electron has to bring for the parts at rest, with no barrier or resonance calculated, and a negative one means that the step gives out energy. Single points in PySCF, in a triple-zeta basis with diffuse functions (quadruple zeta for CCSD(T)), on ωB97X-D3(BJ) structures, with a shared spin–orbit shift and, unless the value is vertical, zero-point energy. A member may never have been made. Each ion has the lowest form that any start reached. Other isomers weren't searched for, and may lie lower. Thresholds of attachment aren't checked against measurements."], "members": [{"member": "e⁻ + MoF4(NH2) → MoF4⁻ + NH2", "note": "CCSD(T) is unsure, since its triples move it by 0.60 eV for this value.", "ωB97M-V": 0.48, "PBE0-D3(BJ)": 0.62, "r²SCAN-D4": 0.92, "B2GP-PLYP-D3(BJ)": 0.66, "CCSD(T)": 0.53}, {"member": "e⁻ + WF4(NH2) → WF4⁻ + NH2", "ωB97M-V": 1.52, "PBE0-D3(BJ)": 1.72, "r²SCAN-D4": 1.76, "B2GP-PLYP-D3(BJ)": 1.66, "CCSD(T)": 1.49}], "agreement": {"margin": 0.05, "all methods": {"on_each_member's_sign": {"agree": 2, "disagree": 0}, "on_each_pair's_order": {"agree": 1, "disagree": 0}}, "PBE0-D3(BJ) against ωB97M-V": {"on_each_member's_sign": {"agree": 2, "disagree": 0}, "on_each_pair's_order": {"agree": 1, "disagree": 0}, "mean_difference": 0.17, "mean_absolute_difference_as_percent_of_the_mean_size": 17.0, "mean_absolute_difference_in_changes_between_members_as_percent_of_their_mean_size": 5.8}, "r²SCAN-D4 against ωB97M-V": {"on_each_member's_sign": {"agree": 2, "disagree": 0}, "on_each_pair's_order": {"agree": 1, "disagree": 0}, "mean_difference": 0.34, "mean_absolute_difference_as_percent_of_the_mean_size": 34.0, "mean_absolute_difference_in_changes_between_members_as_percent_of_their_mean_size": 19.2}, "B2GP-PLYP-D3(BJ) against ωB97M-V": {"on_each_member's_sign": {"agree": 2, "disagree": 0}, "on_each_pair's_order": {"agree": 1, "disagree": 0}, "mean_difference": 0.16, "mean_absolute_difference_as_percent_of_the_mean_size": 16.0, "mean_absolute_difference_in_changes_between_members_as_percent_of_their_mean_size": 3.8}, "CCSD(T) against ωB97M-V": {"on_each_member's_sign": {"agree": 2, "disagree": 0}, "on_each_pair's_order": {"agree": 1, "disagree": 0}, "mean_difference": 0.01, "mean_absolute_difference_as_percent_of_the_mean_size": 4.0, "mean_absolute_difference_in_changes_between_members_as_percent_of_their_mean_size": 7.7}}}]}